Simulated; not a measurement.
{"formula": "In(NO3)3", "space_group": "Cc", "property": "vacancy", "of": {"defect": "N vacancy", "site": ["N", "4a", 0.4321, 0.4388, 0.6996], "charge": 0}, "method": {"name": "r²SCAN supercell, relaxed in a fixed cell", "program": "dft", "known_error": "In 25 pure metals the vacancy's energy was 0.3 eV from the measured one on average and up to 1.1 eV off, and five vacancies other than O's in compounds with a gap were 0.2 to 1.1 eV too low; no alloy or metallic compound was checked, and of magnetic compounds only two oxides, whose O vacancies were 0.3 and 0.9 eV too high."}, "notes": ["It is in a supercell of 104 atoms that repeats every 11.7 Å.", "In the compound the chemical potential of N is at most its element's, and wherever it is lower, the vacancy costs less by as much.", "Only the neutral defect was calculated, though in a crystal with a gap a charged one may cost less.", "An element's sites are numbered in the order in which the structure lists them.", "The remaining notes are on the crystal's structure and ground state.", "The gap in r²SCAN is typically 20 to 30% too narrow, by our tests."], "caution": "The crystal's structure or ground state is in some doubt; see the notes after the results.", "structure": {"cell": {"a": 13.713, "b": 7.641, "c": 8.842, "beta": 122.23}, "sites": [["In", "4a", 0, 0.2292, 0], ["N", "4a", 0.0294, 0.4918, 0.7616], ["N", "4a", 0.2309, 0.162, 0.1845], ["N", "4a", 0.4321, 0.4388, 0.6996], ["O", "4a", 0.0424, 0.3321, 0.8116], ["O", "4a", 0.0559, 0.3864, 0.3635], ["O", "4a", 0.1615, 0.0593, 0.0649], ["O", "4a", 0.1908, 0.2958, 0.2156], ["O", "4a", 0.3361, 0.1312, 0.2678], ["O", "4a", 0.3648, 0.3312, 0.5858], ["O", "4a", 0.4074, 0.5103, 0.8023], ["O", "4a", 0.4879, 0.0118, 0.5952], ["O", "4a", 0.5246, 0.4723, 0.7075]], "relaxed_in": "r²SCAN", "starting_structure": "a calculated one from the Alexandria database"}, "values": {"formation_energy_with_its_atom_put_in_its_element_eV": 2.19, "the_same_with_no_atom_moved_eV": 7.22, "element_as": "N₂ molecules", "change_of_net_moment_muB": 1.0}, "ground_state": {"method": "r²SCAN", "program": "dft", "energy_above_hull_meV_per_atom": 0, "magnetic_order": "none"}, "notes_on_the_results": {"notes": ["Of the sites that DFT relaxed, the cheapest is N3.", "Relaxing moves the nearest atoms: 3 O by between 0.85 Å inwards and 0.13 Å outwards. The distances that shorten by 0.4 Å or more, to under 3.6 Å, are 2 O–O from 2.17 to 1.34 Å, 1 In–O from 3.40 to 2.92 Å, 1 O–O from 4.25 to 3.25 Å, 1 N–O from 3.90 to 3.39 Å and 1 O–O from 4.40 to 3.60 Å. One further O atom moves by 0.8 Å.", "The crystal's gap in r²SCAN is 3.82 eV, and the vacancy leaves 1.0 electrons in it, about 0.5 eV above the valence band, and 1.0 empty states in it, about 2.4 eV above the valence band.", "A learned potential (PET-OMat) finds the crystal itself ready to distort, which may be its own error, so DFT started from the undistorted crystal. There was no general search for other minima, and one may be lower. 18 further starting structures for DFT had a new bond between two of the vacancy's anions, or one anion moved into the empty site. Those gave no clearly lower form. Also relaxed: N1 from the undistorted crystal, 0.04 eV higher (its largest move is O's 1.08 Å, its shortest new contact is O–O at 1.34 Å and its highest filled level lies about 0.5 eV above the valence band); N2 from the undistorted crystal, 0.12 eV higher (its largest move is O's 1.00 Å, its shortest new contact is O–O at 1.32 Å and its highest filled level lies about 0.6 eV above the valence band); N3 from a starting structure with bonded anions, 0.13 eV higher (its largest move is O's 1.12 Å, its shortest new contact is O–O at 1.31 Å and its highest filled level lies about 0.6 eV above the valence band); N2 from a starting structure with an anion in the empty site, 0.15 eV higher; N1 from a starting structure with bonded anions, 0.20 eV higher; N2 from a starting structure with bonded anions, 0.22 eV higher; N1 from a starting structure with an anion in the empty site, 0.31 eV higher; N3 from a starting structure with an anion in the empty site, 0.37 eV higher; N1 from a starting structure with an anion in the empty site, 0.52 eV higher.", "The remaining notes are on the crystal's structure and ground state.", "The crystal's relaxation moved far from the starting structure."]}, "run_times": {"this_property": ["The learned potential PET-OMat, relaxations of a supercell with a vacancy (103 atoms, 3 defect positions): 3.3 min on 16 vCPUs (AMD EPYC).", "r²SCAN relaxation in a fixed cell, 43 runs (4 k-points): from 24 s (103 atoms, 11 steps) to 2.7 min (103 atoms, 29 steps) on 16 vCPUs, summing to 57 min.", "r²SCAN single point, 48 runs (103 atoms, spin-polarised): from 17 s (4 k-points) to 2.1 min (12 k-points) on 16 vCPUs, summing to 37 min.", "r²SCAN single point, 2 runs (26 atoms): 22 s (16 k-points) and 46 s (48 k-points) on 4 vCPUs (Intel Xeon).", "Together these used 26 vCPU-hours.", "Its runs, timed or not, include those on the perfect crystal, but not any shared ones behind its element's energy."]}}